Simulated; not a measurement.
{"formula": "Ta3Si", "space_group": "P4_2/n", "property": "surface energy and work function", "of": {"face": "(0 0 1)", "termination": "Ta, with Ta at 0.09 Å and TaSi at 1.08 Å beneath it as cut"}, "method": {"name": "r²SCAN on a slab", "program": "dft", "known_error": "In our r²SCAN tests, work functions were 0.2 eV too low on average and up to 0.7 (37 faces of 16 crystals), and five elements' mean surface energies within 21% of measurement; compounds' are untested."}, "notes": ["The surface stress is rough: in our test on one face of a metal, it went from 0.8 to 1.9 N/m with the mesh and the thickness.", "The cut parts a slightly buckled plane of atoms, and a face that ends in the whole plane can have very different values.", "The cut breaks 42.6 Ta–Ta (2.89 to 3.55 Å) and 15.5 Ta–Si (2.59 to 2.70 Å) bonds per nm², for the two new faces together.", "The slab is bare and stoichiometric. A learned potential (PET-OMat) chose its cut and starting positions, from which r²SCAN relaxed it. A reconstruction may have been missed, and no other thickness was tried.", "The values leave out spin–orbit coupling."], "caution": "The crystal's structure or ground state is in some doubt; see the notes after the results.", "values": {"surface_energy_J_per_m2": 2.97, "work_function_eV": 3.62, "tensile_surface_stress_averaged_over_directions_N_per_m": 1.9, "outer_atoms_move_out_from_slab_middle_A": {"Ta": -0.07}}, "structure": {"origin_choice": 2, "cell": {"a": 10.168, "c": 5.194}, "sites": [["Ta", "8g", 0.0364, 0.563, 0.2357], ["Ta", "8g", 0.104, 0.2312, 0.0244], ["Ta", "8g", 0.1495, 0.6641, 0.7188], ["Si", "8g", 0.045, 0.2194, 0.5308]], "relaxed_in": "r²SCAN", "starting_structure": "a calculated one from the Materials Project", "slab": {"atoms": 64, "thickness_A": 10.4, "surface_cell": {"a": 10.17, "b": 10.17, "gamma": 90.0}}}, "ground_state": {"method": "r²SCAN", "program": "dft", "energy_above_hull_meV_per_atom": 0, "magnetic_order": "none"}, "notes_on_the_results": {"notes": ["Another cut of this face gives 2.84 J/m².", "The remaining notes are on the crystal's structure and ground state.", "Learned potentials relaxed some other structures of this formula and put them higher, and DFT didn't calculate them, so one may still be lower."]}, "run_times": {"this_property": ["The learned potential PET-OMat, first guess at the structure, which DFT may not use (32 atoms): 7 s on 4 vCPUs (Intel Xeon).", "The learned potential PET-OMat, screening and relaxations of candidate slabs, 4 runs: from 39 s (at most 112 atoms, 1 face) to 3.0 min (at most 112 atoms, 8 faces) on 16 vCPUs, summing to 7.2 min.", "r²SCAN relaxation in a fixed cell, 4 runs (64 atoms, cell with vacuum, 6 steps): from 53 s (21 k-points) to 2.6 min (28 k-points) on 16 vCPUs (AMD EPYC), summing to 5.8 min.", "r²SCAN single point, 7 runs: from 44 s (32 atoms, 468 k-points) to 2.5 min (64 atoms, 66 k-points, cell with vacuum) on 16 vCPUs (AMD EPYC), summing to 9.7 min.", "Together these used 6.0 vCPU-hours.", "These runs were for 4 cuts of its faces together."]}}